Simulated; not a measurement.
{"formula": "Ti2MnIr2AuAl2", "space_group": "P-4m2", "property": "Mössbauer parameters", "of": {"nucleus": "197Au"}, "method": {"name": "r²SCAN", "program": "dft", "known_error": "Those of linear gold(I) were 11 to 38% too small, and those of square-planar gold(III) up to 1.9 mm/s off, most of all where the measured one is near zero."}, "notes": ["Spin–orbit coupling is left out, which can move the gradients at and beside Ir and Au. In our tests it moved some heavy elements' by next to nothing, and Bi's in Bi₂Se₃ by over half.", "The line was fitted to shifts from −1.47 to +2.45 mm/s, so one outside that range may be further off."], "structure": {"cell": {"a": 4.271, "c": 6.255}, "sites": [["Ti", "2g", 0, 0.5, 0.2319], ["Mn", "1a", 0, 0, 0], ["Ir", "1b", 0.5, 0.5, 0], ["Ir", "1d", 0, 0, 0.5], ["Au", "1c", 0.5, 0.5, 0.5], ["Al", "2g", 0, 0.5, 0.7601]], "relaxed_in": "r²SCAN", "starting_structure": "a calculated one from the Open Quantum Materials Database"}, "values": {"sites": {"Au": {"isomer_shift_mm_per_s": null, "quadrupole_splitting_mm_per_s": 0.45, "Vzz_1e21_V_per_m2": 4.26, "asymmetry": 0, "Vzz_axis": "along c"}}}, "ground_state": {"method": "r²SCAN", "program": "dft", "energy_above_hull_meV_per_atom": 80, "magnetic_order": "none"}, "notes_on_the_results": {"notes": ["The parameters are for atoms at rest. Velocities are for the γ ray of 77.3 keV. The splitting has the sign of eQVzz, for the ground level's tabulated quadrupole moment Q of +547 mb (Stone, IAEA, INDC(NDS)-0833, 2021).", "At Au the isomer shift comes out as +2.98 mm/s.", "By Löwdin's projections in the DFT code, Au's d orbitals hold 9.56 electrons, and dxy + dx²−y² − (dxz + dyz)/2 − dz² is −0.01, with z along the axis of Vzz. These counts move charge from anions to cations, so they compare only between sites with like neighbours, and to about 0.03 electron. A positive imbalance makes Vzz more positive, but uneven p orbitals, which aren't counted, often outweigh it.", "The isomer shift is against a source in Pt, from the density at the nucleus by a straight line that is fitted to the measured shifts of 12 sites. It misses those by nearly a fifth of their range, so the shift isn't given as a value."]}, "run_times": {"this_property": ["r²SCAN single point with electric field gradients (8 atoms, 3,528 k-points): 2.7 min on 4 vCPUs (Intel Xeon).", "r²SCAN single point with electric field gradients on a coarser k-mesh as a check (8 atoms, 1,620 k-points): 26 s on 4 vCPUs (Intel Xeon).", "r²SCAN single point (8 atoms, 768 k-points): 29 s on 4 vCPUs (AMD EPYC).", "Together these used 14 vCPU-minutes."]}}